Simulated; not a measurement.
{"formula": "Dy4CrGa12", "space_group": "Im-3m", "property": "orbital make-up of the electronic states", "method": {"name": "r²SCAN, with Löwdin's projections of the states", "program": "our DFT code", "known_error": "In our tests on 61 crystals, our DFT code and VASP agreed within 0.05 eV on a centre and 1 point on a share nine times in ten, but another choice of orbitals often changes a share by 10 to 60% of itself, and typically moves a centre by 0.1 eV, or by 0.3 for an early metal's d and 0.7 for a metal's p."}, "notes": ["Our DFT code projects the states on free atoms' orbitals, made orthogonal by Löwdin's method, and our own script averages over energy, so counts and shares are approximate.", "A shell's centre is the mean energy of the middle 80% of its filled states, over all its element's atoms, and its marks are the means around their 10% and 90% points. Its count includes its share of the bonds, so a formally empty shell has one too.", "Energies are from the Fermi level, and states are counted down to −17 eV. A shell may have gaps between its marks, so its centre is a mean and needn't be a level. Weight in a distant band can pull a mark far out, and the centre too.", "Densities of states are of both spins, and are converged to about 5%, except beside narrow peaks and in dips. Those at the Fermi level are averaged over about 0.1 eV, so beside a steep edge they take in its tail.", "The rest of the states lies in shells that aren't named, such as most elements' outer s, or in no orbital, as between the atoms. Most metals' empty p shells aren't projected on, so their neighbours' counts and shares take in part of that weight.", "The d shell of Dy is wide enough to take in part of the neighbours' states, so its weight in the filled states and at the Fermi level can be too high.", "The remaining notes are on the crystal's structure and ground state.", "Dy is calculated as trivalent, with its 4f electrons held in the core, so their moment and levels are left out. Its PAW file is pslibrary's, regenerated with an added f projector that was set by agreement with VASP.", "r²SCAN puts the magnetic metals Cr, Fe and Co too low in energy beside many of their compounds, so one that has been made can seem unstable, most of all where that element is among its competing phases.", "r²SCAN can give a metal moments that are too large, or that the real one lacks, and can choose the wrong order."], "caution": "The crystal's structure or ground state is in some doubt; see the notes after the results.", "values": {"filled_shells": {"Dy 5d": {"electrons_per_atom": 2.4, "centre_eV": -2.6, "lower_mark_eV": -6.8, "upper_mark_eV": -0.5}, "Cr 3d": {"electrons_per_atom": 5.0, "centre_eV": -1.85, "lower_mark_eV": -3.6, "upper_mark_eV": -0.6}, "Ga 4s": {"electrons_per_atom": 1.1, "centre_eV": -6.23, "lower_mark_eV": -9.7, "upper_mark_eV": -2.2}, "Ga 4p": {"electrons_per_atom": 2.0, "centre_eV": -3.23, "lower_mark_eV": -8.1, "upper_mark_eV": -0.7}}, "states_at_the_fermi_level_per_eV_per_atom": 0.31, "mean_states_per_eV_per_atom_in_ranges_from_the_fermi_level": {"−1.5 to 0 eV": 0.51, "−0.3 to 0 eV": 0.34, "0 to 0.3 eV": 0.28, "0 to 1.5 eV": 0.32}, "shares_at_the_fermi_level_percent": {"Ga 4p": 46, "Dy 5d": 28, "Cr 3d": 12, "Ga 4s": 10, "the rest": 3}, "states_at_the_fermi_level_per_eV_per_atom_of_its_element": {"Dy 5d": 0.37, "Cr 3d": 0.64, "Ga 4s": 0.045, "Ga 4p": 0.2}}, "structure": {"cell": {"a": 8.586}, "sites": [["Dy", "8c", 0.25, 0.25, 0.25], ["Cr", "2a", 0, 0, 0], ["Ga", "12d", 0.25, 0, 0.5], ["Ga", "12e", 0.2991, 0, 0]], "relaxed_in": "r²SCAN", "starting_structure": "a measured one from the Crystallography Open Database"}, "ground_state": {"method": "r²SCAN", "program": "our DFT code", "energy_above_hull_meV_per_atom": 19, "magnetic_order_without_4f_moments": "ferromagnetic", "kind_of_order_is_decided_in_this_method": false}, "notes_on_the_results": {"notes": ["Within 1.5 eV of the Fermi level the density of states, per eV and atom and averaged over about 0.1 eV, is highest (0.69) at −1.25 eV. It stays above half of that from −2.98 to −0.18 eV, which reaches beyond those 1.5 eV. Within 1.5 eV of the Fermi level it is lowest (0.26) at +0.20 eV.", "The remaining notes are on the crystal's structure and ground state.", "The magnetic order is undecided, since the lowest states are too close to rank with confidence."]}, "run_times": {"this_property": ["Our DFT code, r²SCAN single point with density of states (17 atoms, 6×6×6 k-mesh, 11×11×11 k-mesh for the density of states, spin-polarised): 49 s on 16 vCPUs (AMD EPYC)."]}}